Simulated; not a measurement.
{"formula": "SrCuScSeS2", "space_group": "Cmcm", "property": "lattice thermal conductivity", "of": {"temperature_K": 300}, "method": {"name": "harmonic phonons by finite displacements in r²SCAN", "program": "Our DFT code for the forces and phonopy 4.13 for the interpolation, with our own scripts for the force constants and sums", "known_error": "In our tests of r²SCAN, 11 of 136 crystals with a measured structure had an imaginary mode, and in 7 crystals whose lowest mode was at 20i to 73i cm⁻¹, VASP's lay within 9 cm⁻¹ of it."}, "notes": ["Wavevectors q are in the reciprocal axes of the conventional cell. After ≡ comes the shortest equivalent one.", "The remaining notes are on the crystal's structure and ground state.", "r²SCAN puts Cu's and Ag's filled d levels too high, so such a compound's gap is typically 0.6 to 1.1 eV too narrow, and can close."], "structure": {"cell": {"a": 3.869, "b": 13.177, "c": 10.028}, "sites": [["Sr", "4c", 0, 0.2385, 0.25], ["Cu", "4c", 0, 0.5299, 0.25], ["Sc", "4a", 0, 0, 0], ["Se", "4c", 0, 0.9184, 0.25], ["S", "8f", 0, 0.3725, 0.562]], "relaxed_in": "r²SCAN", "starting_structure": "a calculated one from the Open Quantum Materials Database"}, "values": {"conductivity_W_per_m_K": null}, "ground_state": {"method": "r²SCAN", "program": "our DFT code", "energy_above_hull_meV_per_atom": 24, "magnetic_order": "none"}, "notes_on_the_results": {"notes": ["No conductivity was calculated, since the Boltzmann equation needs every phonon to be real.", "There are imaginary modes at 1 of the 6 wavevectors that were calculated. The lowest calculated mode is 31i cm⁻¹ at the zone-boundary point q = (1, 0, 0) ≡ (0, 1, 0). It has 35% of its kinetic energy on Sr, 19% on Se, 19% on S, 15% on Sc and 13% on Cu, and moves the atoms mostly along c. So the crystal would distort at 0 K, unless zero-point motion prevents it. Heat can make such a structure stable, which harmonic phonons can't show."]}, "run_times": {"this_property": ["Our DFT code, r²SCAN single point, 15 runs (12 atoms, 96 k-points): 22 to 45 s each on 4 vCPUs (AMD EPYC), summing to 9.7 min.", "Our DFT code, r²SCAN single point, 40 runs (24 atoms, 48 k-points): 21 to 34 s each on 16 vCPUs (AMD EPYC), summing to 18 min.", "Our DFT code, r²SCAN DFPT permittivity and Born charges with their ground state (12 atoms, 96 k-points, further k-points of its own for the field's response): 45 s on 16 vCPUs (AMD EPYC).", "phonopy, phonon spectrum and thermal properties from given force constants (12 atoms): 3 s on 4 vCPUs (AMD EPYC).", "phonopy, phonon density of states from given force constants (12 atoms): 2 s on 4 vCPUs (AMD EPYC).", "Together these used 5.5 vCPU-hours."]}}